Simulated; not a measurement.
{"formula": "CsWBr6", "space_group": "C2/c", "property": "effective masses", "method": {"name": "r²SCAN+U+rVV10 without spin–orbit coupling or phonons, as the bare bands' conductivity masses, averaged over each edge's carriers at 300 K", "program": "The DFT code and BoltzTraP2 26.3.1"}, "notes": ["A carrier's mass is the harmonic mean over directions.", "The distance to the next band is the least at one k-point, among the states within 0.1 eV of the edge.", "Spin–orbit coupling on its heavy atoms can change the masses markedly.", "The moments are held in their order, which a real crystal may have lost at 300 K. Another order, even of nearly the same energy, can halve or double a heavy mass.", "Values are capped at 50 mₑ. A heavier mass is only rough, and the interpolation's noise can make it far too light.", "These masses can depend strongly on the U, and with the same U two codes differed by a quarter in one of our tests. Real carriers in such a crystal may hop as small polarons, which are left out.", "Coordinates of k are in the reciprocal axes of the conventional cell.", "The remaining notes are on the crystal's structure and ground state.", "The magnetic orders were compared without spin–orbit coupling, which is strong on W, and can change which is lowest.", "r²SCAN+U+rVV10 can choose the wrong magnetic order, or give one to a crystal that really has none."], "caution": "Some of these results are doubtful; see the notes after them.", "structure": {"cell": {"a": 12.507, "b": 6.564, "c": 12.803, "beta": 101.48}, "sites": [["Cs", "4e", 0, 0.096, 0.25], ["W", "4c", 0.25, 0.25, 0], ["Br", "8f", 0.0773, 0.3985, 0.8971], ["Br", "8f", 0.1495, 0.0633, 0.5367], ["Br", "8f", 0.2128, 0.4138, 0.1669]], "relaxed_in": "r²SCAN+U+rVV10 (U = 3 eV on W)", "starting_structure": "a calculated one from the Alexandria database"}, "values": {"electron_mass_mₑ": 2.9, "electron_masses_by_direction_mₑ": {"along a": 1.5, "along b": 3.0, "normal to the ab plane": "over 50"}, "electron_density_of_states_mass_mₑ": 5.4, "effective_density_of_conduction_states_at_300_K_per_cm3": 3.2e+20, "conduction_bottom_at": "Γ", "distance_to_the_next_conduction_band_of_its_spin_eV": 0.03, "hole_mass_mₑ": 4.6, "hole_masses_by_direction_mₑ": {"along a": 3.9, "along b": 4.2, "normal to the ab plane": 6.8}, "hole_density_of_states_mass_mₑ": 5.2, "effective_density_of_valence_states_at_300_K_per_cm3": 3e+20, "valence_top_at": "near k = (0.58, 0.19, −0.5)", "distance_to_the_next_valence_band_of_its_spin_eV": 0.25}, "ground_state": {"method": "r²SCAN+U+rVV10", "program": "dft", "energy_above_hull_meV_per_atom": 3, "magnetic_order": "antiferromagnetic", "kind_of_order_is_decided_in_this_method": false}, "notes_on_the_results": {"notes": ["Electrons, whose edge lies at Γ: 1.47 mₑ along a, 3.04 along b and 100 normal to the ab plane, with a harmonic mean of 2.95. Their density-of-states mass, with all bands and valleys, is 5.41 mₑ. At the edge's own wavevector, the next band of its spin lies 0.11 eV higher. Among the states within 0.1 eV of the edge, that vertical distance falls to about 0.03 eV.", "The remaining notes are on the crystal's structure and ground state.", "The magnetic order is undecided, since the lowest states are too close to rank with confidence.", "The gap depends on the order: in r²SCAN+U+rVV10 and on the same k-points, another state, with a net moment of 1.0 μB per formula unit, has a gap that is 0.21 eV narrower.", "The gap in r²SCAN+U+rVV10 may be too narrow, but a U on Mo or W can also open a gap in a crystal that is really a metal."], "on_the_method": {"known_error": "We have no test on magnets or on bands as narrow as its holes', whose masses depend strongly on the functional and the U, and whose real carriers often hop as small polarons."}}, "run_times": {"this_property": ["r²SCAN+U+rVV10 single point with band energies, 6 runs (16 atoms, 72 k-points, spin-polarised): from 31 s (bands at 61 k-points) to 82 s (bands at 320 k-points) on 16 vCPUs, summing to 5.5 min.", "BoltzTraP2, band interpolation and Boltzmann transport (16 atoms, 14 bands, 577 irreducible k-points): 7 s on 4 vCPUs (Intel Xeon).", "Together these used 89 vCPU-minutes."]}}